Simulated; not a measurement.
{"subject": "Segregation of Cl in place of Si to the Σ3 (111)[1-10] symmetric tilt boundary of NiSi2 (fluorite)", "series": ["Guests in place of Si at the Σ3 (111)[1-10] symmetric tilt boundary of NiSi2 (fluorite), in which the guest changes", "Cl in place of Si at the grain boundaries of NiSi2 (fluorite), in which the boundary changes"], "method": "Plane-wave PAW r²SCAN, at a cutoff of 480 eV, with no spin–orbit coupling, zero-point energy or entropy. The periodic cell has 210 sites and one guest for every 0.88 nm² of the boundary, 10.1 Å from its images. Its size is fixed, and its second boundary, whose atoms are held, is 16.4 Å away. The learned potential PET-MAD proposed forms at the boundary from 20 starts. r²SCAN relaxed 2 of those forms, mostly the likeliest to be lowest. The perfect crystal, in a cell of 96 sites, was searched likewise. Throughout, the perfect crystal included, the guest replaces one Si atom. It may prefer another sort of site, which isn't compared here. A guest beside a vacancy wasn't tried, and a large one may lie lower there. Relaxations ran to 0.015 eV/Å, looser than the program's default, on 4 k-points with a Gaussian smearing of 0.25 eV. Each energy is a single point on 21 k-points, at a smearing of 0.15 eV, with a search for lower electronic states, extrapolated to no smearing. In those the program solves a few k-points and interpolates to the rest, which isn't its default, and the search's trials take a coarser mesh. The other cells' meshes are about as dense. The other methods are such single points on r²SCAN's lowest structures, scaled to their own volume of NiSi2: PBEsol (390 eV, lengths × 1.0007) and RPBE (390 eV, lengths × 1.0174). Neighbours are an element's atoms up to 1.25 times as far as its nearest. A segregation energy is a form's energy less that of the guest's lowest form in the perfect crystal, so a negative one means that the boundary binds it. Whether the guest would dissolve or precipitate isn't tested.", "known_errors": "In our tests on 6 cases in conducting compounds, twice the area moved the lowest segregation energy by 0.03 eV on average (3% of the mean size, and at most 0.05 eV), and the change in the work of separation by 0.02 eV on average (2% of the mean size, and at most 0.03 eV). Harder searches on other potentials found a form over 0.05 eV lower, in the bulk or at the boundary, in 1 of 20 random cases, and on the faces in 1 of 20. The wider cells were of NiAl, RuAl and TiN, the searches were in those, ZrN and TaN, and neither had a silicide or an antisite. ", "lab_check": "Too few measurements could be compared to pass or fail our segregation energies in conducting compounds. Against the only one, a loosely measured free energy in NiAl, r²SCAN bound the guest too strongly, by 438% of the measured size.", "clean_boundary": {"method": "r²SCAN", "crystal": "fluorite", "sigma": 3, "disorientation_deg": 60.0, "energy_J_m2": 0.639, "excess_volume_A": 0.82, "work_of_separation_J_m2": 1.59, "roomiest_hole_radius_A": 2.51, "roomiest_hole_radius_in_the_bulk_A": 2.33, "repeat_in_coincidence_cells": 1, "found_by": "A search of 7,980 trials on interatomic potentials, ranked by the learned PET-MAD, varied the grains' slide, the boundary's number of atoms and its repeat, at the crystal's composition. r²SCAN relaxed the lowest candidates, and this is the lowest of those that ended soundly, or the simplest that ties with it."}, "in_the_perfect_crystal": [{"form": "in place of Si", "r²SCAN": {"site_without_the_guest": {"neighbours": "4 Ni at a mean 2.33 Å and 6 Si at a mean 2.69 Å", "Voronoi_volume_A3": 14.0}, "guest_off_that_site_A": 0.71, "guest_to_neighbours_A": {"Ni": [2.32, 2.32, 2.32], "Si": [2.54, 2.54, 2.54, 3.15, 3.15, 3.15]}, "guest_Voronoi_volume_A3": 15.5, "largest_move_of_the_host_A": 0.18, "guest_Bader_charge_e": -0.62}}], "at_the_boundary": [{"form": "in place of Si, 1.2 Å from the plane (the roomiest site)", "such_places_per_nm2": 15.92, "r²SCAN": {"site_without_the_guest": {"neighbours": "3 Ni at a mean 2.37 Å and 4 Si at a mean 2.58 Å", "Voronoi_volume_A3": 17.7}, "guest_off_that_site_A": 0.54, "guest_to_neighbours_A": {"Si": [2.16], "Ni": [2.57, 2.61, 2.61]}, "guest_Voronoi_volume_A3": 21.5, "largest_move_of_the_host_A": 0.3, "guest_Bader_charge_e": -0.73, "segregation_energy_eV": -2.11}}, {"form": "off its site, 1.2 Å from the plane, with one Si site (the tightest) left empty 1.7 Å away", "such_places_per_nm2": 15.92, "r²SCAN": {"site_without_the_guest": {"neighbours": "4 Ni at a mean 2.32 Å and 6 Si at a mean 2.70 Å", "Voronoi_volume_A3": 13.9}, "guest_off_that_site_A": 1.67, "guest_to_neighbours_A": {"Ni": [2.16, 2.24], "Si": [2.22]}, "guest_Voronoi_volume_A3": 18.1, "largest_move_of_the_host_A": 1.0, "guest_Bader_charge_e": -0.72, "segregation_energy_eV": -0.22}}], "lowest_form": {"segregation_energy_eV": {"r²SCAN": -2.11, "PBEsol": -1.8, "RPBE": -1.95}, "agreement": "The methods agree on the sign. In r²SCAN, PBEsol and RPBE the boundary binds the guest. They span 0.31 eV, or 15% of the largest."}, "cohesion": {"method": "The cell is parted at the weakest cut that was found for the clean boundary (others may be as weak) by 13 Å of vacuum, with a dipole correction, and relaxed. The change in the work of separation is the guest's energy on the faces less that in its lowest form at the boundary (Rice and Wang's measure), so a positive one strengthens it and a negative one embrittles it. This is ideal brittle parting, with no plasticity, and it matters only as far as the guest gathers there. r²SCAN relaxed 3 of the potential's forms on the faces.", "lab_check": "Too few measurements could be compared to pass or fail our changes to cohesion in conducting compounds. r²SCAN had the right sign for 0 of 2 guests that mechanical tests find to strengthen NiAl's boundaries, or for 2 of 2 with the guest left where the cut finds it. No other compound was checked.", "with_the_guest_in_its_lowest_form_on_or_just_under_either_face": {"form": "2.2 Å beyond the outermost plane of a face that ends in Si, with one Si site left empty on the other face", "r²SCAN": {"site_without_the_guest": {"neighbours": "3 Ni at a mean 2.31 Å and 3 Si at a mean 2.60 Å"}, "guest_to_neighbours_A": {"Si": [2.08]}, "largest_move_of_the_host_A": 0.09, "guest_Bader_charge_e": -0.77, "change_in_work_function_eV": 0.26, "segregation_energy_eV": -4.08}, "change_in_work_of_separation_eV_per_guest": {"r²SCAN": -1.97, "PBEsol": -1.68, "RPBE": -1.86}, "at_this_coverage": {"r²SCAN": {"J_m2": -0.36, "percent_of_the_clean_work": -22.6}}, "agreement": "The methods agree on the sign. In r²SCAN, PBEsol and RPBE it lowers the work of separation of the boundary. They span 0.29 eV, or 15% of the largest."}, "with_the_guest_left_where_that_cut_finds_it": "the same form"}, "structure": {"about": "The lowest form at the boundary, relaxed in r²SCAN, in Å, from the guest outwards. The boundary is normal to z.", "cell": [[9.521, -3.298, 0.0], [7.617, 6.597, 0.0], [0.0, 0.0, 32.734]], "atoms": "Cl 0.00 0.00 0.00; Si -0.01 -0.01 2.16; Ni 1.86 1.07 -1.42; Ni -1.90 1.07 -1.43; Ni -0.02 -2.19 -1.43; Si -0.02 2.25 -2.14; Si 1.94 -1.15 -2.14; Si -1.98 -1.15 -2.14; Ni 1.89 1.09 2.79; Ni -1.92 1.09 2.79; Ni -0.02 -2.22 2.79; Si 1.88 3.29 -0.56; Si 3.80 -0.02 -0.55; Si 1.90 -3.31 -0.56; Si -1.92 3.29 -0.55; Si -3.83 -0.03 -0.56; Si -1.93 -3.31 -0.55; Si -0.02 2.22 3.36; Si 1.92 -1.13 3.36; Si -1.95 -1.13 3.36; Si 1.89 3.27 1.85; Si 3.78 -0.01 1.86; Si -1.92 3.27 1.86; Si 1.87 -3.30 1.85; Si 1.84 1.07 -3.66; Si -3.81 -0.01 1.85; Si -1.91 -3.31 1.86; Si -1.89 1.06 -3.66; Si -0.01 -2.17 -3.66; Ni -0.03 4.41 -1.44; Ni 3.81 -2.22 -1.44; Ni -3.85 -2.23 -1.44; Si 3.77 2.16 -1.96; Si -3.80 2.18 -1.96; Si -0.03 -4.39 -1.96; Ni -0.03 2.19 -4.52; Ni 1.89 -1.11 -4.52; Ni -1.92 -1.12 -4.52; Ni -0.02 4.39 2.73; Ni 3.80 -2.22 2.73; Ni -3.83 -2.22 2.73; Si -0.02 -0.01 -5.23; Si 1.90 1.09 5.01; Si -1.93 1.09 5.01; Si -0.02 -2.22 5.01; Si 3.80 2.19 3.34; Si -3.83 2.19 3.33; Si -0.02 -4.42 3.33; Si -0.02 4.37 -3.67; Si 3.78 -2.21 -3.67; Si -3.82 -2.21 -3.67; Ni 5.69 1.09 -1.42; Si -5.73 -1.12 -2.00; Ni 3.76 2.17 -4.41; Ni -0.02 2.19 5.79; Ni 1.89 -1.12 5.79; Ni -1.93 -1.11 5.79; Ni -3.80 2.17 -4.41; Ni -0.02 -4.38 -4.41; Ni 5.70 1.08 2.73; Si 3.81 -0.02 -5.18; Si 1.88 3.29 -5.20; Si -1.93 3.31 -5.18; Si 1.89 -3.31 -5.20; Si -3.83 -0.01 -5.20; Si -1.94 -3.33 -5.18; Si -0.02 -0.01 6.51; Si -0.02 4.39 4.97; Si 3.80 -2.21 4.97; Si -3.83 -2.21 4.97; Si -5.73 -1.12 3.31; Si 5.69 1.09 -3.65; Si -0.02 2.19 -6.80; Si 1.88 -1.11 -6.80; Si -1.92 -1.11 -6.80; Ni 3.80 2.19 5.79; Ni -3.83 2.19 5.79; Ni -0.02 -4.42 5.79; Ni -5.73 -1.11 -4.45; Si 1.89 3.29 6.51; Si 3.79 -0.01 6.51; Si -1.92 3.28 6.51; Si 1.89 -3.31 6.51; Si -3.83 -0.01 6.51; Si -1.92 -3.31 6.51; Ni -0.02 -0.01 -7.57; Si 5.70 1.09 4.97; Si 3.78 2.18 -6.74; Si -3.82 2.18 -6.75; Si -0.02 -4.40 -6.75; Ni -5.73 -1.11 5.77; Si 1.89 -1.11 8.09; Si -0.02 2.19 8.09; Si -1.93 -1.11 8.09; Ni 3.80 -0.01 -7.53; Ni 1.89 3.29 -7.54; Ni -1.93 3.30 -7.53; Ni -1.93 -3.32 -7.53; Ni 1.88 -3.32 -7.54; Ni -3.84 -0.01 -7.54; Si 1.89 1.09 -8.30; Si -1.93 1.10 -8.30; Si -0.03 -2.22 -8.31; Ni -0.02 -0.01 8.85; Si -5.73 -1.11 -6.77; Si 3.79 2.19 8.09; Si -0.02 -4.41 8.09; Si -3.83 2.19 8.09; Si 3.78 -2.21 -8.30; Si -0.02 4.38 -8.30; Si -3.83 -2.21 -8.30; Ni 1.89 3.29 8.85; Ni 3.79 -0.01 8.86; Ni 1.89 -3.31 8.85; Ni -1.93 3.29 8.86; Ni -3.83 -0.01 8.85; Ni -1.92 -3.31 8.86; Si 1.88 1.09 9.62; Si -0.02 -2.21 9.62; Si -1.93 1.09 9.62; Si -0.02 -0.01 -9.90; Si -5.73 -1.11 8.08; Si 5.69 1.09 -8.31; Si 3.79 -2.21 9.62; Si -0.02 4.39 9.62; Si 3.79 -0.01 -9.88; Si -3.83 -2.21 9.62; Si 1.88 3.29 -9.89; Si 1.88 -3.31 -9.89; Si -1.93 3.30 -9.88; Si -1.93 -3.31 -9.88; Si -3.83 -0.01 -9.89; Ni 1.89 1.09 -10.60; Ni -0.03 -2.21 -10.61; Ni -1.93 1.10 -10.60; Si -0.02 -0.01 11.20; Si 5.69 1.09 9.62; Ni 3.78 -2.21 -10.61; Ni -0.02 4.39 -10.61; Ni -3.83 -2.20 -10.61; Si 1.88 -1.11 -11.40; Si -0.02 2.19 -11.40; Si -1.93 -1.10 -11.40; Si 3.78 -0.01 11.20; Si 1.88 3.29 11.20; Si 1.88 -3.31 11.20; Si -1.93 3.29 11.20; Si -3.83 -0.01 11.20; Si -1.93 -3.31 11.20; Ni 5.69 1.09 -10.62; Ni 1.88 1.09 11.92; Ni -0.02 -2.21 11.92; Ni -1.93 1.09 11.92; Si 3.79 2.19 -11.41; Si -0.02 -4.41 -11.41; Si -3.84 2.19 -11.41; Ni 3.78 -2.21 11.92; Ni -0.02 4.39 11.92; Ni -3.83 -2.21 11.92; Si -5.74 -1.11 -11.40; Si 1.88 -1.11 12.72; Si -0.03 2.19 12.72; Si -1.93 -1.11 12.72; Si 1.88 1.10 -13.06; Si -0.03 -2.20 -13.06; Si -1.93 1.10 -13.06; Ni 5.69 1.09 11.93; Si 3.78 2.19 12.72; Si -0.02 -4.40 12.72; Si -3.83 2.19 12.72; Si 3.78 -2.20 -13.06; Si -0.03 4.40 -13.06; Si -3.83 -2.20 -13.06; Ni 1.88 -1.10 -13.63; Ni -0.03 2.20 -13.63; Ni -1.93 -1.10 -13.63; Si -5.74 -1.11 12.72; Si 5.69 1.10 -13.06; Ni 3.78 2.20 -13.64; Ni -0.02 -4.40 -13.64; Ni -3.83 2.20 -13.64; Si -0.03 0.00 -14.51; Si 1.88 1.10 14.37; Si -0.02 -2.20 14.37; Si -1.93 1.10 14.37; Ni -5.74 -1.10 -13.63; Si 3.78 0.00 -14.51; Si 1.88 3.29 -14.51; Si 1.88 -3.30 -14.51; Si -1.93 3.29 -14.51; Si -1.93 -3.30 -14.51; Si -3.83 0.00 -14.51; Si 3.78 -2.20 14.37; Si -0.02 4.40 14.37; Si -3.83 -2.20 14.37; Ni 1.88 -1.10 14.95; Ni -0.03 2.20 14.95; Ni -1.93 -1.10 14.95; Si 5.69 1.10 14.38; Ni 3.78 2.20 14.95; Ni -0.02 -4.40 14.95; Ni -3.83 2.20 14.95; Si -0.03 0.00 15.82; Ni -5.74 -1.10 14.95; Si 3.78 0.00 15.82; Si 1.88 3.29 15.82; Si 1.88 -3.30 15.82; Si -1.93 3.29 15.82; Si -1.93 -3.30 15.82; Si -3.83 0.00 15.82"}, "run_times": ["relaxations with the learned potential PET-MAD, which propose the guest's sites, 3 runs (96 to 210 atoms): 62 to 412 s each on 16 vCPUs (AMD EPYC, Intel Xeon).", "r²SCAN relaxation, 3 runs (96 atoms): 52 to 149 s each on 8 vCPUs (AMD EPYC).", "r²SCAN single point, with a search for lower electronic states, in the DFT code, 2 runs (96 atoms): 336 to 416 s each on 8 vCPUs (AMD EPYC).", "PBEsol stresses of the perfect crystal, for its lattice, in the DFT code (3 atoms): 6 s on 16 vCPUs (AMD EPYC).", "PBEsol single point, with a search for lower electronic states, in the DFT code, 2 runs (96 atoms): 213 to 225 s each on 8 vCPUs (AMD EPYC, Intel Xeon).", "RPBE stresses of the perfect crystal, for its lattice, in the DFT code (3 atoms): 6 s on 16 vCPUs (AMD EPYC).", "RPBE single point, with a search for lower electronic states, in the DFT code, 2 runs (96 atoms): 188 to 258 s each on 8 vCPUs (AMD EPYC).", "r²SCAN relaxation, 5 runs (210 atoms): 11 to 20 s each on one H200.", "r²SCAN relaxation, 5 runs (210 atoms): 131 to 401 s each on 16 vCPUs (AMD EPYC, Intel Xeon).", "r²SCAN single point, with a search for lower electronic states, in the DFT code, in which at least one calculation stopped for want of memory (210 atoms): 977 s on 16 vCPUs (AMD EPYC).", "r²SCAN single point, with a search for lower electronic states, in the DFT code, 3 runs (210 atoms): 56 to 86 s each on one H200.", "r²SCAN single point, with a search for lower electronic states, in the DFT code, 2 runs (210 atoms): 720 to 944 s each on 16 vCPUs (AMD EPYC).", "PBEsol single point, with a search for lower electronic states, in the DFT code, 4 runs (210 atoms): 24 to 35 s each on one H200.", "RPBE single point, with a search for lower electronic states, in the DFT code, 4 runs (210 atoms): 24 to 34 s each on one H200."]}